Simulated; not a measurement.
{"formula": "La4In", "space_group": "I4/m", "property": "electric field gradients and quadrupole couplings", "method": {"name": "r²SCAN", "program": "dft", "known_error": "In our tests on 74 crystals, 83 quadrupole couplings of various elements lay typically 10% from the measured ones, and within 25% four times in five, though small ones can be far off."}, "notes": ["The gradients are for atoms at rest. Vzz is the tensor's principal value of largest size. A coupling is the size of eQVzz/h, for the isotope's tabulated quadrupole moment Q (Stone, IAEA, INDC(NDS)-0833, 2021).", "Spin–orbit coupling is left out, which can move the gradients at and beside In. In our tests it moved some heavy elements' by next to nothing, and Bi's in Bi₂Se₃ by over half."], "caution": "Some of these results are doubtful; see the notes after them.", "structure": {"cell": {"a": 8.18, "c": 4.969}, "sites": [["La", "8h", 0.2003, 0.3817, 0], ["In", "2a", 0, 0, 0]], "relaxed_in": "r²SCAN", "starting_structure": "a calculated one from the Alexandria database"}, "values": {"sites": {"La": {"Vzz_1e21_V_per_m2": -11.7, "asymmetry": 0.33, "isotope": "139La", "quadrupole_coupling_size_MHz": 58.1, "highest_NQR_line_MHz": 12.3}, "In": {"Vzz_1e21_V_per_m2": -0.41, "asymmetry": 0.0, "Vzz_axis": "along c", "isotope": "115In", "quadrupole_coupling_size_MHz": 7.62, "highest_NQR_line_MHz": 1.27}}}, "ground_state": {"method": "r²SCAN", "program": "dft", "energy_above_hull_meV_per_atom": 25, "magnetic_order": "none"}, "notes_on_the_results": {"notes": ["At In, a coarser mesh of k-points changes the gradient by 7%.", "By Löwdin's projections, In's p orbital along the axis of Vzz holds 0.79 electrons, and the two across it 0.75 each on average. These counts move charge from anions to cations, so they compare only between sites with like neighbours, and to about 0.03 electron. In our tests an imbalance of under 0.2 electron followed the gradient poorly.", "At La, a coarser mesh of k-points may change the gradient by up to a quarter, or by 0.04 × 10²¹ V/m² where it is small."]}, "run_times": {"this_property": ["r²SCAN single point with electric field gradients (5 atoms, 2,592 k-points): 12 s on 16 vCPUs (AMD EPYC).", "r²SCAN single point with electric field gradients (5 atoms, 1,215 k-points): 20 s on 4 vCPUs (AMD EPYC).", "r²SCAN single point (5 atoms, 648 k-points): 17 s on 4 vCPUs (AMD EPYC).", "Together these used 5.7 vCPU-minutes."]}}